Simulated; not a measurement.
{"material": "amorphous Si₇₁B₂₉ oxide", "nominal_atomic_percent": {"B": 10.16, "O": 64.97, "Si": 24.87}, "how_its_cells_were_made": "The learned potential PET-MAD-S 1.6 cooled 6 melts of about 99 atoms (starting temperature 4400 to 4500 K) at 120 K/ps, with its pressure corrected to DFT's, to 45% of their starting temperature, and then to 300 K in a few ps. VASP, in r²SCAN+rVV10 without spin, then relaxed each glass's atoms and volume at 0 K. Springs kept the hot anions from pairing. So fast a quench leaves more disorder than a real glass has, and the composition may really crystallise or unmix.", "cell": "Number 2 of 6. One cell's values scatter about the glass's.", "atoms_in_the_cell": {"B": 10, "O": 65, "Si": 25}, "structure": {"method": "A learned potential's quench, last relaxed in r²SCAN+rVV10 by our DFT code.", "cubic_cell_side_angstrom": 11.224, "positions_angstrom": {"B": [[5.45, 5.66, 7.25], [5.22, 6.46, 4.98], [2.54, 0.02, 1.44], [2.03, 0.02, 10.04], [8.31, 10.71, 9.13], [3.7, 5.32, 3.43], [11.1, 3.87, 3.25], [5.82, 3.25, 1.0], [11.05, 4.59, 0.87], [2.47, 6.6, 1.69]], "O": [[8.97, 7.71, 2.8], [7.13, 10.45, 8.36], [11.17, 4.4, 4.49], [4.7, 6.2, 6.23], [2.91, 5.45, 2.31], [9.83, 5.02, 0.44], [7.18, 3.4, 0.77], [8.25, 3.18, 3.15], [2.37, 1.66, 7.17], [7.47, 5.65, 2.39], [7.56, 7.56, 0.59], [6.73, 5.2, 7.09], [4.89, 5.51, 8.46], [2.41, 10.12, 9.32], [0.27, 8.29, 2.75], [1.68, 6.57, 0.56], [9.93, 9.54, 4.41], [4.51, 2.95, 6.32], [7.28, 9.94, 4.55], [5.04, 1.8, 4.02], [2.8, 7.83, 2.17], [3.33, 0.84, 2.22], [0.82, 4.2, 11.22], [7.63, 5.45, 10.27], [4.07, 2.51, 8.91], [1.83, 10.25, 2.05], [3.0, 9.25, 6.86], [0.1, 4.68, 2.19], [5.35, 6.83, 10.63], [8.89, 0.59, 3.6], [4.86, 8.88, 4.94], [4.43, 6.38, 3.87], [0.62, 3.37, 8.33], [9.07, 3.09, 10.15], [8.92, 0.0, 6.17], [6.4, 3.96, 4.83], [8.6, 2.13, 7.72], [9.85, 5.17, 8.94], [10.72, 2.56, 3.05], [2.19, 8.93, 4.41], [8.34, 8.21, 6.69], [9.51, 2.4, 5.35], [10.56, 6.98, 4.79], [8.83, 5.11, 5.44], [1.09, 5.81, 9.19], [1.27, 1.0, 9.44], [5.35, 0.46, 9.97], [4.89, 0.56, 7.39], [3.49, 11.11, 4.84], [3.25, 7.56, 9.06], [11.18, 5.45, 6.8], [4.92, 2.68, 0.18], [11.02, 1.16, 7.23], [6.59, 6.52, 4.86], [8.47, 0.61, 9.83], [5.6, 3.78, 2.27], [3.74, 4.13, 4.12], [5.28, 10.57, 3.0], [7.29, 7.81, 9.19], [4.87, 9.44, 8.64], [2.44, 0.22, 0.1], [6.38, 8.18, 2.79], [9.13, 9.65, 9.01], [6.64, 2.57, 9.32], [3.3, 5.21, 10.38]], "Si": [[0.08, 4.91, 8.3], [3.3, 9.07, 8.46], [4.92, 3.23, 4.77], [8.74, 10.58, 4.69], [8.12, 8.67, 8.12], [1.01, 1.81, 8.06], [9.06, 4.7, 10.26], [1.77, 8.86, 2.85], [7.25, 5.19, 5.56], [8.18, 2.12, 9.27], [4.17, 6.34, 9.62], [4.25, 0.49, 3.52], [9.33, 2.14, 3.76], [5.53, 10.87, 8.58], [7.25, 4.08, 2.29], [1.72, 5.42, 10.63], [10.41, 5.51, 5.39], [3.94, 1.92, 7.4], [5.23, 2.09, 9.94], [5.98, 9.36, 3.82], [10.22, 8.12, 3.72], [6.96, 6.91, 10.48], [9.55, 1.42, 6.62], [7.57, 7.27, 2.18], [3.39, 9.54, 5.31]]}}, "density": {"method": "The volume that VASP's r²SCAN+rVV10 gave after the learned potential's quench.", "known_error": "It was 4% from the measured density (root mean square) in 45 oxide glasses and dense films.", "g_per_cm3": 2.17}, "thermal_conductivity": {"method": "Calculated by the harmonic theory of Allen and Feldman, in r²SCAN+rVV10 without spin, by our plane-wave PAW DFT code. That relaxed the cell's atoms again at its volume, to 0.003 eV/Å, and found its force constants by perturbation theory, at 500 eV and Γ. They were interpolated to 4×4×4 wavevectors, with the long-ranged forces of the Born charges. A mode's diffusivity sums its couplings to the others by the heat flux, and we gave that sum's delta function a Gaussian's standard deviation of 1.6 meV, which is four spacings of the lower half of the modes. The modes have Bose–Einstein statistics, and the structure is frozen at every temperature. Anharmonicity, the long free paths of sound waves, any electrons' heat and a film's interfaces are left out.", "known_error": "It usually reads low, and it failed its check on films. For about 55 bulk oxide glasses at room temperature, it gave a median 0.8 of the measured value, and 0.65 to 1.1 for eight in ten. About a quarter of those were measured as diffusivities, which we multiplied by our own heat capacities. For 19 oxide and nitride films the median was 0.8 too, but that range was 0.5 to 1.6, and it predicted the changes between one laboratory's films no better than assuming none. In–Zn and In–Ga–Zn oxides read 0.45 to 0.75, and no oxide of Hf or Zr could be checked. Other temperatures are nearly unchecked, and the cold values can be much lower still, as Si₃N₄'s was at 100 K.", "at_300_k_w_per_m_k": 0.851, "along_x_y_and_z_at_300_k_w_per_m_k": [0.791, 0.845, 0.919], "by_temperature_w_per_m_k": {"100 K": 0.426, "150 K": 0.587, "200 K": 0.702, "250 K": 0.787, "300 K": 0.851, "400 K": 0.943, "500 K": 1.0, "600 K": 1.04}}, "dielectric_response": {"method": "Perturbation theory in r²SCAN+rVV10 by our DFT code, on a shifted 2×2×2 mesh, with the ions' part from the harmonic modes at Γ. One soft mode can dominate that part in a cell.", "known_error": "These weren't themselves checked against measurements. In 356 oxide cells both constants were a median 2% above those of a method in VASP, whose static constant erred by about 25% against measured oxides. That one was 1.6 to 1.8 times too high for five of nine films with much La or Zr, and only 0.4 to 0.6 of the four highest measured constants, those of Nb₂O₅, SrTa₂O₆, LaLuO₃ and a bismuth borate.", "electronic_dielectric_constant": 2.17, "static_dielectric_constant": 3.88, "mean_born_charges_e": {"B": 2.2, "O": -1.58, "Si": 3.23}}, "run_times": ["r²SCAN+rVV10 relaxation, perturbation theory with a field and Allen–Feldman sums in our DFT code (100 atoms): 361 s on 16 vCPUs (AMD EPYC)."]}